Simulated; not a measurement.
{"formula": "Ba4Ru3O10", "space_group": "I4/mmm", "property": "magnetic moments under pressure", "method": {"name": "r²SCAN, from cells of slightly less and more volume with the shape and atoms relaxed, at 0 K", "program": "dft", "known_error": "In our tests of r²SCAN on three strongly magnetic metals, the net moment's fall with pressure was within 12% of the measured one in two of them, but three times too small in YFe₂, and in 29 crystals whose d ln m/d ln V was 1 or more, another meta-GGA found no magnetic order in half, and typically differed by a factor of two in the rest."}, "notes": ["The remaining notes are on the crystal's structure and ground state.", "Without a U, r²SCAN can turn an insulating oxide or halide with moments into a metal.", "r²SCAN can give a metal moments that are too large, or that the real one lacks, and can choose the wrong order."], "caution": "The crystal's structure or ground state is in some doubt; see the notes after the results.", "values": {"log_moment_slope_with_log_volume": 0.5, "hydrostatic_bulk_modulus_GPa": 144}, "measured": ["Measured on Ba4Ru3O10 (Cmce): bulk modulus 113.3 GPa (X-ray diffraction to 5.4 GPa)."], "structure": {"cell": {"a": 4.015, "c": 29.402}, "sites": [["Ba", "4e", 0, 0, 0.2981], ["Ba", "4e", 0, 0, 0.4319], ["Ru", "2a", 0, 0, 0], ["Ru", "4e", 0, 0, 0.1378], ["O", "4c", 0, 0.5, 0], ["O", "4e", 0, 0, 0.0676], ["O", "4e", 0, 0, 0.2059], ["O", "8g", 0, 0.5, 0.1375]], "relaxed_in": "r²SCAN", "starting_structure": "a calculated one from the Alexandria database"}, "ground_state": {"method": "r²SCAN", "program": "dft", "energy_above_hull_meV_per_atom": 22, "magnetic_order": "ferromagnetic", "kind_of_order_is_decided_in_this_method": false}, "notes_on_the_results": {"notes": ["With 2% less and more volume (steps of 0.02 in ln V), and the shape and atoms relaxed, in the same magnetic order, the pressure changes by +3.07 and −2.69 GPa, which is a bulk modulus of 144 GPa. Each 1% of volume changes a by 0.31% and c by 0.38%.", "The integral of the spin density's size, which is 0.38 μB per atom, changes by −0.81% when squeezed and by +1.19% when stretched, so d ln m/d ln V is 0.50. The net moment changes by −0.041 and +0.065 μB per formula unit.", "The remaining notes are on the crystal's structure and ground state.", "The crystal lies 22 meV per atom above another structure of this formula, one from the Materials Project in space group Cmce.", "The magnetic order is undecided, since the lowest states are too close to rank with confidence.", "The ground state leaves out spin–orbit coupling, which is strong on Ru, and can change or remove the moments, and with them the order and any gap."]}, "run_times": {"this_property": ["r²SCAN relaxation in a fixed cell, 5 runs (17 atoms, 400 k-points, spin-polarised): from 17 s (1 step) to 48 s (5 steps) on 16 vCPUs (AMD EPYC), summing to 3.1 min."]}}